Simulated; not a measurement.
{"formula": "HgTe0.486S0.514", "space_group": "F-43m", "property": "random alloy", "of": {"alloy": "HgTe1-xSx", "x": 0.514}, "method": {"name": "r²SCAN+rVV10 on a special quasirandom cell of 70 atoms, at 0 K and without the entropy of mixing; the gap is HSE06's without spin–orbit coupling, self-consistent on one k-point, plus what a dense mesh adds in the end members, and with degenerate band edges averaged", "program": "The DFT code, and icet 4.0 for the arrangement", "known_error": "In our tests on seven alloys with a gap and no moments, whose interaction parameters were between 0 and 0.25 eV, those lay 0.03 eV from measured or fitted values on average, usually above."}, "notes": ["HgTe's gap counts as negative, since its bands are inverted.", "The distances are means over each shared site's 4 nearest atoms.", "The formation energy is relative to solid Hg, trigonal Te and orthorhombic S₈.", "Our list of phases has no other structure of this formula, so none was compared."], "structure": {"cell": {"a": 6.189}, "sites": [["Hg", "4a", 0, 0, 0], [{"Te": 0.486, "S": 0.514}, "4c", 0.25, 0.25, 0.25]], "relaxed_in": "r²SCAN+rVV10", "starting_structure": "one between the relaxed HgTe and HgS, both begun in the structure of HgTe, which is a measured one from the Crystallography Open Database"}, "values": {"band_gap_eV": null, "end_members_gaps_in_this_structure_eV": {"HgTe": -0.09, "HgS": 0.39}, "mixing_energy_meV_per_atom": 19.6, "interaction_parameter_eV_per_shared_site": 0.157, "formation_energy_eV_per_atom": -0.161, "density_g_per_cm3": 7.82, "volume_Å3_per_atom": 29.64, "volume_above_vegards_law_percent": -0.6, "mean_nearest_neighbour_distances_Å": {"Hg–Te": 2.81, "Hg–S": 2.58}}, "ground_state": {"method": "r²SCAN+rVV10", "program": "dft", "energy_above_hull_meV_per_atom": 41}, "notes_on_the_results": {"notes": ["Its gap in HSE06 has no value. Taken as they stand, this cell's levels give −0.12 eV, but the s-like level lies among the p-like ones, so the gap is within about 0.1 eV of zero, and may be inverted.", "Among measured and predicted phases the hull is of HgS (P3_221) and HgTe (F-43m), and lies 21 meV per atom below the end members in this structure, from which the mixing energy is taken.", "The structure is the supercell's average, in HgTe's symmetry, and the atoms lie up to 0.56 Å from its sites. A learned potential took the relaxation's first steps, and DFT finished it."]}, "run_times": {"this_property": ["r²SCAN+rVV10 single point, 10 runs (2 atoms): from 2 s (1,024 k-points, light settings) to 38 s (9×9×9 k-mesh, spin-polarised, light settings) on 4 vCPUs, summing to 92 s.", "r²SCAN+rVV10 relaxation, 4 runs (2 atoms): from 7 s (12×12×12 k-mesh, 4 steps) to 98 s (11×11×11 k-mesh, 7 steps) on 4 vCPUs, summing to 2.1 min.", "r²SCAN+rVV10 relaxation (70 atoms, 2×2×2 k-mesh, 8 steps): 15 min on 16 vCPUs (AMD EPYC).", "r²SCAN+rVV10 single point with band energies, 8 runs (2 atoms): from 3 s (9×9×9 k-mesh, bands at 2 k-points) to 19 s (9×9×9 k-mesh, bands at 108 k-points) on 4 vCPUs, summing to 67 s.", "r²SCAN+rVV10 single point with band energies (70 atoms, 1 k-point, bands at 1 k-point): 1.7 min on 16 vCPUs (AMD EPYC).", "r²SCAN+rVV10 single point with density of states (2 atoms, 2,000 k-points): 17 s on 4 vCPUs (Intel Xeon).", "r²SCAN+rVV10+SOC single point with density of states (2 atoms, 2,000 k-points): 9 s on 16 vCPUs (Intel Xeon).", "r²SCAN+rVV10+SOC single point with band energies, 3 runs (2 atoms): from 7 s (35 k-points, bands at 1 k-point) to 50 s (2,000 k-points, bands at 8 k-points) on 4 vCPUs (Intel Xeon), summing to 71 s.", "r²SCAN+rVV10+SOC single point with band energies (70 atoms, 1 k-point, bands at 1 k-point): 32 min on 16 vCPUs (AMD EPYC).", "The learned potential PET-MAD, first guess at the structure, which DFT may not use (2 atoms): 8 s on 4 vCPUs (Intel Xeon).", "The learned potential PET-MAD, relaxations of the shaken end members, with the choice of their supercell (70 atoms): 26 s on 4 vCPUs (AMD EPYC).", "HSE06 single point with band energies, 4 runs (2 atoms, bands at 1 k-point): from 5 s to 15 s (both of those: 35 k-points) on 16 vCPUs, summing to 40 s.", "icet and the learned potential PET-MAD, search for a special quasirandom structure, and its relaxation to start DFT from (70 atoms): 28 s on 4 vCPUs (AMD EPYC).", "HSE06 single point with unfolded bands (70 atoms, 1 k-point, bands at 1 k-point): 15 min on 32 vCPUs (AMD EPYC).", "Together these used 22 vCPU-hours.", "Of these, the runs added for a random alloy's supercell used 22 vCPU-hours.", "Its runs, timed or not, include those on its pure end members."]}}